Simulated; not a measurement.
{"formula": "PbTi(PO4)2", "space_group": "C2/c", "property": "Seebeck coefficient against doping and temperature", "of": {"carriers": "electrons"}, "method": {"name": "Boltzmann equation at a constant relaxation time, on r²SCAN's bands with spin–orbit coupling", "program": "The DFT code and BoltzTraP2 26.3.1", "known_error": "In our only tests with gaps over 1 eV in r²SCAN, on three oxides and TiCoSb, whose gaps reach 2.2 eV, it fell short of all 14 measured coefficients, typically by a third."}, "notes": ["BoltzTraP2 interpolated the bands from 151 k-points that symmetry leaves distinct, and misses further points near the edges by about 1 meV.", "Each mass is that of one parabolic band with as many electrons and the same conductivity or Seebeck coefficient.", "While one sign of carrier conducts, the coefficient depends on how the relaxation time changes with energy, and not on its length. The second set of values has scattering in proportion to the density of states, which in doped crystals missed measurements by more, nearly always falling short, and sometimes had the wrong sign.", "Doping only moves the Fermi level in the static crystal's bands, which is crude at 10²¹ per cm³. Phonon drag and polarons are left out, and whether the crystal can be so doped or so heated isn't calculated.", "The remaining notes are on the crystal's structure and ground state.", "In a wide-gap oxide of Ti, V, Nb, Ta, Mo or W, the gap in r²SCAN is typically 0 to 15% below the measured edge of absorption, by our tests."], "caution": "Some of these results are doubtful; see the notes after them.", "values": {"net_doping_per_cm3": [1e+18, 1e+19, 1e+20, 1e+21], "seebeck_coefficient_microvolt_per_K": {"300 K": [-727, -529, -331, -138], "600 K": [-778, -580, -381, -181], "900 K": [-806, -607, -408, -209]}, "seebeck_coefficient_with_scattering_by_density_of_states_microvolt_per_K": {"300 K": [-697, -499, -303, -124], "600 K": [-763, -564, -366, -169], "900 K": [-790, -592, -393, -193]}, "seebeck_coefficient_by_axis_microvolt_per_K": {"best conducting": {"300 K": [-738, -540, -342, -147], "600 K": [-782, -584, -385, -183], "900 K": [-803, -605, -406, -204]}, "second": {"300 K": [-696, -498, -300, -104], "600 K": [-758, -560, -361, -166], "900 K": [-793, -595, -397, -199]}, "third": {"300 K": [-675, -477, -281, -97], "600 K": [-845, -647, -452, -289], "900 K": [-959, -760, -563, -374]}}, "conductivity_over_relaxation_time_1e18_per_ohm_m_s": {"300 K": [0.0068, 0.068, 0.67, 6.1], "600 K": [0.0051, 0.051, 0.51, 4.7], "900 K": [0.0038, 0.038, 0.38, 3.5]}, "conductivity_over_relaxation_time_by_axis_1e18_per_ohm_m_s": {"best conducting": {"300 K": [0.015, 0.15, 1.5, 14], "600 K": [0.012, 0.12, 1.2, 11], "900 K": [0.0091, 0.091, 0.9, 8.3]}, "second": {"300 K": [0.005, 0.05, 0.48, 3.7], "600 K": [0.003, 0.03, 0.3, 2.5], "900 K": [0.0021, 0.021, 0.21, 1.8]}, "third": {"300 K": [0.00033, 0.0033, 0.032, 0.21], "600 K": [0.00023, 0.0023, 0.023, 0.21], "900 K": [0.0003, 0.003, 0.03, 0.31]}}, "fermi_level_above_the_conduction_band_bottom_eV": {"300 K": [-0.16, -0.1, -0.04, 0.03], "600 K": [-0.37, -0.25, -0.13, 0.0], "900 K": [-0.6, -0.43, -0.25, -0.06]}, "conductivity_mass_in_electron_masses": {"300 K": [4.2, 4.2, 4.2, 4.6], "600 K": [5.5, 5.5, 5.5, 6.0], "900 K": [7.4, 7.4, 7.4, 8.1]}, "seebeck_mass_in_electron_masses": {"300 K": [6.1, 6.1, 6.0, 5.4], "600 K": [4.5, 4.5, 4.5, 4.1], "900 K": [3.7, 3.7, 3.7, 3.4]}, "highest_power_factor_over_relaxation_time_1e10_W_per_m_K2_s": {"300 K": 12, "600 K": 15, "900 K": 15}, "doping_at_that_power_factor_per_cm3": {"300 K": 6e+20, "600 K": 9e+20, "900 K": 1e+21}, "seebeck_coefficient_at_that_power_factor_microvolt_per_K": {"300 K": -176, "600 K": -192, "900 K": -209}, "gap_of_these_bands_eV": 3.07}, "structure": {"cell": {"a": 16.72, "b": 5.18, "c": 8.249, "beta": 116.22}, "sites": [["Pb", "4e", 0, 0.662, 0.25], ["Ti", "4c", 0.25, 0.25, 0], ["P", "8f", 0.1441, 0.2374, 0.2585], ["O", "8f", 0.0505, 0.2923, 0.1137], ["O", "8f", 0.1478, 0.0247, 0.8511], ["O", "8f", 0.169, 0.4551, 0.4025], ["O", "8f", 0.2142, 0.2313, 0.1865]], "relaxed_in": "r²SCAN", "starting_structure": "a calculated one from the Materials Project"}, "ground_state": {"method": "r²SCAN", "program": "dft", "energy_above_hull_meV_per_atom": 0, "magnetic_order": "none"}, "notes_on_the_results": {"notes": ["The bands have a gap of 3.07 eV, against a gap of 3.08 eV without spin–orbit coupling.", "Within 0.3 eV of their bottom, the conduction bands have minima at Γ (one valley), at the zone-boundary point k = (1, 0, 0) (one valley), at a point near k = (0.47, 0, 0) (2 valleys, 0.04 eV higher), at Γ (one valley, 0.22 eV higher) and further off at other points. Here k is in the reciprocal axes of the conventional cell. Valleys with a barrier of under 15 meV between them count as one.", "The values without an axis are for grains of all orientations side by side. In so low a symmetry the axes are the conductivity's principal ones, which are found anew at each doping and temperature. It can conduct under 5% as well along the third as it does at best, so the coefficient there is of little use.", "The highest power factor is sought among the dopings of 10¹⁷ to 10²¹ per cm³ that give the coefficient the carriers' own sign, and leave the Fermi level within 0.5 eV of the gap. At 900 K it is still rising at one of those limits."]}, "run_times": {"this_property": ["r²SCAN+SOC single point with band energies, 2 runs (24 atoms, 36 k-points): 26 s (bands at 40 k-points) and 74 s (bands at 143 k-points) on 16 vCPUs (AMD EPYC).", "BoltzTraP2, band interpolation and Boltzmann transport (24 atoms, 18 bands, 151 irreducible k-points): 5 s on 4 vCPUs (AMD EPYC).", "BoltzTraP2, band interpolation and search for valleys (24 atoms, 18 bands, 151 irreducible k-points): 2 s on 4 vCPUs (AMD EPYC).", "Together these used 27 vCPU-minutes."]}}